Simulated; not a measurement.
{"formula": "Fe(SO4)2", "space_group": "R3", "property": "band gap", "method": {"name": "HSE06, without phonons or spin–orbit coupling", "program": "dft", "known_error": "In our tests on 44 magnetic insulators of 3d metals, HSE06 missed the measured gap, mostly an edge of absorption, by 0.7 eV on average, and was usually too wide."}, "notes": ["The least direct gap is taken within one spin.", "HSE06's band edges were sought on its k-mesh, at points where the ground state's bands lie at or near their edges, and where its own levels pointed to a narrower gap. So a place that symmetry doesn't fix is usually taken from those bands, and is only rough.", "HSE06 can hold up moments and open a false gap in a compound that is really a metal, as many with one d electron or a mixed valence are.", "Coordinates of k are in the reciprocal axes of the conventional cell.", "The remaining notes are on the crystal's structure and ground state.", "r²SCAN+U can choose the wrong magnetic order, or give one to a crystal that really has none."], "values": {"band_gap_eV": 0.77, "gap_type": "indirect, but nearly direct", "valence_top_at": "near k = (0.1, 0.28, 0.02)", "conduction_bottom_at": "Γ", "least_direct_gap_eV": 0.78, "least_direct_gap_at": "near k = (0.08, 0.22, 0)", "sizes_of_the_largest_moments_within_atomic_spheres_μB": {"Fe": 4.13, "O": 0.26}}, "structure": {"cell": {"a": 8.443, "c": 21.759}, "sites": [["Fe", "3a", 0, 0, 0], ["Fe", "3a", 0, 0, 0.2148], ["Fe", "3a", 0, 0, 0.4979], ["S", "9b", 0.0019, 0.7108, 0.6066], ["S", "9b", 0.0079, 0.2884, 0.1042], ["O", "9b", 0.0212, 0.2016, 0.1616], ["O", "9b", 0.0001, 0.8046, 0.5497], ["O", "9b", 0.0213, 0.201, 0.443], ["O", "9b", 0.0721, 0.2232, 0.0514], ["O", "9b", 0.0871, 0.5154, 0.428], ["O", "9b", 0.1554, 0.6988, 0.9323], ["O", "9b", 0.1581, 0.715, 0.3274], ["O", "9b", 0.1918, 0.7446, 0.6138]], "relaxed_in": "r²SCAN+U (U = 2.5 eV on Fe)", "starting_structure": "a calculated one from the Materials Project"}, "ground_state": {"method": "r²SCAN+U", "program": "dft", "energy_above_hull_meV_per_atom": 104, "band_gap_eV": 0.25, "magnetic_order": "ferrimagnetic"}, "notes_on_the_results": {"notes": ["At their nearest, the two edges' k-points lie 0.30 Å⁻¹ apart.", "Both edges belong to the minority spin."]}, "run_times": {"this_property": ["HSE06 single point with band energies, 5 runs (33 atoms, 16 k-points, spin-polarised): from 2.3 min (bands at 6 k-points) to 6.2 min (bands at 19 k-points) on 16 vCPUs (Intel Xeon), summing to 21 min.", "PBEsol+U single point, 2 runs (33 atoms, 9 k-points, spin-polarised): 19 to 21 s each on 4 vCPUs (Intel Xeon).", "PBEsol+U search for the lowest filling of the orbitals (33 atoms, 9 k-points, spin-polarised, light settings): 31 s on 4 vCPUs (Intel Xeon).", "Together these used 5.7 vCPU-hours."]}}